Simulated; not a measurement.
{"formula": "Li2CN2", "space_group": "I4/mmm", "property": "refractive index and optical absorption", "method": {"name": "r²SCAN by independent particles, moved to HSE06's gap, without excitons, local fields, phonons or spin–orbit coupling", "program": "dft", "known_error": "In our tests on 54 crystals with direct gaps over 1.2 eV, it missed the refractive index measured below the gap by 3% on average, while Abbe numbers were about a quarter too high, and absorption near the edge was often only half the measured."}, "notes": ["Local fields, which are strong in a molecule or a molecular ion, would lower the index most along its bonds, and can halve the birefringence.", "Coordinates of k are in the reciprocal axes of the conventional cell.", "The remaining notes are on the crystal's structure and ground state.", "The gap in r²SCAN is typically 20 to 30% too narrow, by our tests."], "caution": "The crystal's structure or ground state is in some doubt; see the notes after the results.", "structure": {"cell": {"a": 3.656, "c": 8.705}, "sites": [["Li", "4d", 0, 0.5, 0.25], ["C", "2a", 0, 0, 0], ["N", "4e", 0, 0, 0.141]], "relaxed_in": "r²SCAN", "starting_structure": "a measured one from the Crystallography Open Database"}, "values": {"refractive_index_at_long_wavelengths": 1.68, "electronic_permittivity": 2.84, "refractive_index_at_589_nm": 1.71, "refractive_index_at_589_nm_by_polarisation": {"across c": 1.5, "along c": 2.07}, "birefringence_at_long_wavelengths": 0.533, "birefringence_at_589_nm": 0.571, "abbe_number": 38, "onset_of_direct_absorption_at_1_per_μm_eV": 6.67, "onset_above_band_gap_eV": 1.78, "onset_of_direct_absorption_at_10_per_μm_eV": 6.74, "direct_absorption_at_589_nm_per_μm": 0, "efficiency_of_an_ideal_solar_cell_0.5_μm_thick_by_direct_absorption_percent": 0.0}, "ground_state": {"method": "r²SCAN", "program": "dft", "energy_above_hull_meV_per_atom": 0, "magnetic_order": "none"}, "notes_on_the_results": {"notes": ["Every transition is moved up by 0.83 eV, which makes the least direct gap 4.89 eV, as in HSE06. That is also its band gap.", "The transition across r²SCAN's least direct gap, at the zone-boundary point k = (0, 0, 1), is forbidden or nearly so: its Kane energy 2|p|²/m is under 0.01 eV. The first transition at that point whose mean Kane energy is 1 eV or more lies 1.81 eV higher.", "Direct absorption that is under 1 per μm, but can still matter in a thick piece, begins at the least direct gap of 4.89 eV.", "Some polarisation reaches 1 per μm at 6.65 eV, and at 7.45 eV all of them do, a spread of 0.80 eV. By axis, it is first reached at 7.45 eV across c and 6.65 eV along c.", "Up to 12 eV, the mean ε₂, smoothed, has peaks of 6.3 at 8.2 eV, 2.7 at 9.5 eV and 2.0 at 10.7 eV.", "The onsets share the error of HSE06's gap. In our tests on crystals other than halides to which it gave 4 to 6 eV, HSE06 missed 14 measured band gaps by 0.4 eV on average, nearly always too narrow, and 28 edges of absorption by as much, either way.", "The remaining notes are on the crystal's structure and ground state.", "Learned potentials relaxed some other structures of this formula and put them higher, and DFT didn't calculate them, so one may still be lower."]}, "run_times": {"this_property": ["HSE06 single point with band energies (5 atoms, 75 k-points, bands at 1 k-point): 5 s on 16 vCPUs (AMD EPYC).", "r²SCAN single point with independent-particle optics, 2 runs (5 atoms, 256 k-points): 3 s (1 k-point for the optics, 9 empty bands) and 8 s (15 empty bands) on 4 vCPUs (AMD EPYC).", "Together these used 2.1 vCPU-minutes."]}}